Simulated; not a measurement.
{"formula": "C4H4CuN4O6", "space_group": "Pmna", "property": "lattice thermal conductivity", "of": {"temperature_K": 600}, "method": {"name": "the phonons' Boltzmann equation with three-phonon, four-phonon and isotope scattering but none by spins, and wave-like tunnelling between branches, on forces from r²SCAN+rVV10", "program": "The DFT code, phono3py 4.13 and FourPhonon 1.3, with our own scripts for the force constants", "known_error": "In our tests near 300 K, some in PBEsol, crystals that were too anharmonic for this method or had imaginary modes came out at 0.3 to 4 times the measured value."}, "notes": ["An element's sites are numbered in the order in which the structure lists them.", "Wavevectors q are in the reciprocal axes of the conventional cell.", "The remaining notes are on the crystal's structure and ground state.", "Without a U, the gap in r²SCAN+rVV10 of a compound with moments on an open d shell can be several times too narrow.", "r²SCAN+rVV10 can choose the wrong magnetic order, or give one to a crystal that really has none."], "caution": "Some of these results are doubtful; see the notes after them.", "structure": {"cell": {"a": 6.624, "b": 5.085, "c": 11.557}, "sites": [["Cu", "2a", 0, 0, 0], ["C", "8i", 0.1045, 0.1731, 0.4357], ["O", "4h", 0, 0.0137, 0.8272], ["O", "4h", 0, 0.3309, 0.7015], ["O", "4h", 0, 0.4194, 0.886], ["N", "4e", 0.2941, 0, 0], ["N", "4h", 0, 0.2625, 0.8032], ["H", "8i", 0.19, 0.3102, 0.3836]], "relaxed_in": "r²SCAN+rVV10", "starting_structure": "a measured one from the Crystallography Open Database"}, "values": {"conductivity_W_per_m_K": null}, "ground_state": {"method": "r²SCAN+rVV10", "program": "dft", "energy_above_hull_meV_per_atom": 595, "magnetic_order": "antiferromagnetic"}, "notes_on_the_results": {"notes": ["Those differ slightly, which adds to the error of any difference between the runs, and can by itself fail a check.", "The conductivity isn't settled, since the calculation gives its phonons a mean width of 43.1% of their frequencies, counting none as over 100%, which is too wide for the method, whose limit is 8%. That width may be the method's error, since the crystal has stiff bonds, with phonons up to 3217 cm⁻¹, and where such bonds swing, as in a molecular ion, this method can overstate four-phonon scattering. Without four-phonon scattering, whose calculated rates are unsure once they are so high, the mean width would be 4.0%. The fitted force constants give no imaginary phonon.", "Much of the heat would pass by tunnelling between modes, which this method overestimates in a crystal of weakly bound layers, chains or molecules. The solution itself came to 1.70 W/(m K), as a mean over directions. That and the figures below may be far off, and count as no values. In our tests, crystals that were too anharmonic mostly came out at 0.4 to 0.9 times their measured conductivities, but CuI at 4 times. The force constants were fitted to the forces in 20 randomly displaced supercells, with Born charges found by perturbation theory with PBEsol+U, on the crystal as relaxed in that, with a U of 7 eV on Cu.", "By direction, the solution came to 1.41 W/(m K) along a, 1.77 along b and 1.92 along c. The lowest isn't settled, since much of it is tunnelling between modes, which this method overestimates across weakly bound layers or chains. The middle principal value, 1.77, may be too high, since 96% of it is tunnelling between modes, which this method overestimates across weakly bound chains or molecules.", "The forces are those of the antiferromagnetic state that was calculated, at 0 K. Its spins then have less symmetry than the crystal, so the fit averages the force constants over their domains, and misses the harmonic forces by 0.3%. Heat that the spins carry is left out, and so is their scattering of phonons. That scattering would lower the lattice's part, above all where the spins are disordered. In our test at 300 K, MnF₂, MnO and MnTe, and NiO and Fe₂O₃ with a U, came out at 0.7 to 1.4 times their measured conductivities, but Cr₂O₃ at 3.4 times.", "The heat capacity is 2.86 MJ/(m³ K). In displacements as large as classical thermal motion's, the cubic forces are 17% of the harmonic ones. The strongest bonds set that figure, which says little of a loosely held atom. Over all the modes, most of which carry little heat, the phonons' widths are on average 43.1% of their frequencies, and would be 4.0% without four-phonon scattering. Four-phonon collisions make 59% of the scattering of those that carry the heat.", "Half of the heat is carried by phonons below 145 cm⁻¹, and nine tenths below 334, in a spectrum that reaches 3217 and whose widest gap runs from 1642 to 3204. Half is carried by free paths of over 1.0 nm, in modes that hold 1.1% of the heat capacity. Half is carried by phonons that are faster than 3.4 km/s, and half by those that live longer than 0.27 ps. These medians follow whichever modes still carry the heat, so more scattering can raise them.", "By frequency, in steps of 50 cm⁻¹ from zero, the shares of the heat are 29, 16, 5, 5, 4, 6, 28 and 2%, with 5% above 400. By branch, counted from the lowest at each wavevector, the first 6 carry 8, 14, 8, 1, 0 and 0%, and the other 108 together 69%.", "These are the 8 modes with the largest shares of the heat on this mesh of 147 wavevectors, each with its number of equivalent wavevectors, its frequency, speed and lifetime, and their joint share: branch 2 at q = (1/7, 1/7, 0), ×4, 34 cm⁻¹, 2.8 km/s, 2.1 ps, 4.4%; branch 40 at q = (2/7, 3/7, 1/3), ×8, 332 cm⁻¹, 4.1 km/s, 0.53 ps, 3.4%; branch 9 at q = (1/7, 3/7, 1/3), ×8, 81 cm⁻¹, 6.6 km/s, 0.20 ps, 3.4%; branch 1 at q = (1/7, 0, 1/3), ×4, 31 cm⁻¹, 2.5 km/s, 1.6 ps, 3.1%; branch 2 at q = (0, 1/7, 0), ×2, 28 cm⁻¹, 2.7 km/s, 2.2 ps, 2.9%; branch 2 at q = (1/7, 0, 0), ×2, 13 cm⁻¹, 1.9 km/s, 6.1 ps, 2.7%; branch 3 at q = (0, 1/7, 0), ×2, 34 cm⁻¹, 3.5 km/s, 1.2 ps, 2.5%; branch 3 at q = (1/7, 0, 0), ×2, 49 cm⁻¹, 4.8 km/s, 0.88 ps, 2.4%. The modes nearest Γ also stand for the longer waves that the mesh misses, so their shares, and those of the lowest frequencies, depend on the mesh. The four-phonon rates are sampled at random, so the lifetime and share of a mode that is scattered mostly that way can be far off.", "It would be 52% higher without four-phonon scattering, the same with one isotope of each element, and the same by relaxation times, which treat every collision as resisting the flow. Tunnelling between modes gives 90% of it, or 1.5 W/(m K), which is left out of the shares of the heat above. In grains of 100 nm, whose walls scatter every phonon, it is 1.70 W/(m K), or 100% as much. That includes 1.5 W/(m K) of tunnelling, which was calculated again with the walls' scattering added to the modes' widths. Of the heat in those grains, tunnelling aside, half is carried below 156 cm⁻¹ and nine tenths below 334, and the lowest three branches carry 29%. Tunnelling isn't calculated again for the mean values without four-phonon scattering and with one isotope of each element, but is held at 1.5 W/(m K).", "By the fitted force constants, the lowest optical mode at Γ is 36 cm⁻¹, moving the atoms mostly along a, with 35% of its kinetic energy on Cu, 25% on C, 22% on O (12% on O1) and 16% on N (15% on N1); and the lowest mode of the waves that double the cell, at q = (0, 0, 1/2), is 23 cm⁻¹, moving the atoms mostly along a, with 34% of its kinetic energy on O (11% on O3 and 11% on O1), 26% on Cu, 20% on N (11% on N1) and 19% on C. Under 40 cm⁻¹ the fit can be off by tens of cm⁻¹, and can hide a weak instability. A mode can be low because its atoms are heavy, so these shares needn't show which atom is held most loosely.", "At 600 K its phonons are strongly damped. Heat then also shifts their frequencies, which is left out, and can change the value by a third or more. The widths and the four-phonon share may be too high, and the conductivity too low, since the crystal has stiff bonds, with phonons up to 3217 cm⁻¹, and where such bonds swing, as in a molecular ion, this method can overstate four-phonon scattering. Hydrogen's zero-point motion is large, and its effect on the force constants is left out. In our test, r²SCAN gave LiH 1.5 times its measured conductivity, and NaH 3 times a pressed pellet's.", "A separate calculation of its harmonic spectrum, by frozen waves, found no imaginary mode at its own wavevectors."]}, "run_times": {"this_property": ["Drawing of randomly displaced supercells: 6 s on 4 vCPUs (Intel Xeon).", "r²SCAN+rVV10 single point, 23 runs (spin-polarised): from 58 s (380 atoms, 2 k-points) to 6.0 min (380 atoms, 2×2×2 k-mesh) on 16 vCPUs, summing to 58 min.", "r²SCAN+rVV10 single point (380 atoms, 2 k-points, spin-polarised): 22 min on 16 vCPUs (Intel Xeon).", "PBEsol+U single point, 2 runs (76 atoms, 12 k-points, spin-polarised): 16 to 19 s each on 16 vCPUs.", "PBEsol+U search for the lowest filling of the orbitals (76 atoms, 4 k-points, spin-polarised, light settings): 41 s on 4 vCPUs (AMD EPYC).", "PBEsol+U relaxation, 2 runs (76 atoms, spin-polarised): 50 s (60 k-points, 2 steps) and 65 s (12 k-points, 12 steps) on 16 vCPUs (AMD EPYC).", "PBEsol+U single point with band energies, 2 runs (76 atoms, 60 k-points, spin-polarised): 1.9 min (bands at 58 k-points) and 1.9 min (bands at 45 k-points) on 16 vCPUs (AMD EPYC).", "PBEsol+U DFPT permittivity and Born charges with their ground state (76 atoms, 20 k-points, further k-points of its own for the field's response, spin-polarised): 1.9 min on 16 vCPUs (Intel Xeon).", "phono3py and FourPhonon, phonon Boltzmann transport with three-phonon scattering and randomly sampled four-phonon processes, after a fit of force constants to given forces (38 atoms, 147 three-phonon q-points): 7.2 min on 16 vCPUs (AMD EPYC).", "Together these used 26 vCPU-hours."]}}